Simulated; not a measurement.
{"formula": "MnFe2", "space_group": "C2/m", "property": "electric field gradients and quadrupole couplings", "method": {"name": "r²SCAN", "program": "dft", "known_error": "In our tests on 74 crystals, none a known magnet or with a U, 83 quadrupole couplings lay typically 10% from the measured ones, but small ones can be far off, and in four salts with nearly degenerate d orbitals Fe's Mössbauer splittings were mostly 1.6 to 3 times too large."}, "notes": ["The gradients are for atoms at rest. Vzz is the tensor's principal value of largest size. A coupling is the size of eQVzz/h, for the isotope's tabulated quadrupole moment Q (Stone, IAEA, INDC(NDS)-0833, 2021). A site's number counts its element's sites in the structure's order.", "The gradients are those of the magnetic state, whose order, uneven filling of the orbitals or slight distortion can give a site a gradient or an asymmetry that the structure's symmetry forbids. Where it makes a site's atoms differ, the largest is given. An NQR line leaves out the hyperfine field of that order, which would split it.", "The remaining notes are on the crystal's structure and ground state.", "r²SCAN puts the magnetic metals Cr, Fe and Co too low in energy beside many of their compounds, so one that has been made can seem unstable, most of all where that element is among its competing phases.", "r²SCAN can give a metal moments that are too large, or that the real one lacks, and can choose the wrong order.", "r²SCAN's large moments on Mn made several metals' volumes over 5% too large in our tests."], "caution": "Some of these results are doubtful; see the notes after them.", "structure": {"cell": {"a": 8.894, "b": 3.026, "c": 5.768, "beta": 107.86}, "sites": [["Mn", "4i", 0.1624, 0, 0.0779], ["Fe", "4i", 0.1657, 0, 0.5779], ["Fe", "4i", 0.498, 0, 0.2653]], "relaxed_in": "r²SCAN", "starting_structure": "a calculated one from the Alexandria database"}, "values": {"sites": {"Mn": {"Vzz_1e21_V_per_m2": 1.79, "asymmetry": 0.47, "Vzz_axis": "towards a neighbouring Mn", "isotope": "55Mn", "quadrupole_coupling_size_MHz": 14.3, "highest_NQR_line_MHz": 4.11}, "Fe1": {"Vzz_1e21_V_per_m2": 1.57, "asymmetry": 0.9}, "Fe2": {"Vzz_1e21_V_per_m2": 4.0, "asymmetry": 0.58}}}, "ground_state": {"method": "r²SCAN", "program": "dft", "energy_above_hull_meV_per_atom": 72, "magnetic_order": "antiferromagnetic"}, "notes_on_the_results": {"notes": ["By Löwdin's projections, Mn's d orbitals hold 5.71 electrons, and dxy + dx²−y² − (dxz + dyz)/2 − dz² is +0.03, with z along the axis of Vzz. These counts move charge from anions to cations, so they compare only between sites with like neighbours, and to about 0.03 electron. A positive imbalance makes Vzz more positive, but uneven p orbitals, which aren't counted, often outweigh it.", "At Fe1 and Fe2, a coarser mesh of k-points may change the gradient by up to a quarter, or by 0.04 × 10²¹ V/m² where it is small.", "Where the asymmetry is near 1, Vzz's sign and axis say little.", "The remaining notes are on the crystal's structure and ground state.", "The crystal's relaxation moved far from the starting structure."]}, "run_times": {"this_property": ["r²SCAN single point with electric field gradients, 2 runs (12 atoms, spin-polarised): 37 s (735 k-points) and 76 s (1,470 k-points) on 16 vCPUs (AMD EPYC).", "r²SCAN single point (12 atoms, 735 k-points, spin-polarised): 58 s on 16 vCPUs (AMD EPYC).", "Together these used 46 vCPU-minutes."]}}